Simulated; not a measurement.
{"formula": "CsEuBr3", "space_group": "Pnma", "property": "Bader charges", "method": {"name": "r²SCAN+rVV10, with Bader's analysis of the density", "program": "our DFT code", "known_error": "In our tests on over 100 crystals, our DFT code's and VASP's mean charges of an element differed by 0.01 e in the median, and by about 0.3 e at most, in perchlorates, where our DFT code's match a calculation with all the electrons."}, "notes": ["A Bader charge is not an oxidation state: in a salt it's usually smaller, and in an alloy it also counts how the atoms share the space.", "Our own script averages the atoms' charges, and gives any maximum of the density on a bond between two like atoms of a non-metal or metalloid to those atoms.", "The remaining notes are on the crystal's structure and ground state.", "r²SCAN can make the volume of a compound of divalent Eu 5% too small.", "r²SCAN puts europium's filled 4f states too high, so the real gap may be much wider than r²SCAN's.", "r²SCAN+rVV10 can choose the wrong magnetic order, or give one to a crystal that really has none."], "caution": "The crystal's structure or ground state is in some doubt; see the notes after the results.", "structure": {"cell": {"a": 8.345, "b": 11.693, "c": 8.01}, "sites": [["Cs", "4c", 0.0612, 0.25, 0.4818], ["Eu", "4a", 0, 0, 0], ["Br", "4c", 0.4924, 0.25, 0.5681], ["Br", "8d", 0.1998, 0.5352, 0.6959]], "relaxed_in": "r²SCAN+rVV10", "starting_structure": "a measured one from the Crystallography Open Database"}, "values": {"mean_charges_e": {"Cs": 0.86, "Eu": 1.53, "Br": -0.79}, "mean_basin_volumes_Å3": {"Cs": 40.6, "Eu": 20.8, "Br": 44.0}}, "ground_state": {"method": "r²SCAN+rVV10", "program": "our DFT code", "energy_above_hull_meV_per_atom": 19, "magnetic_order": "ferromagnetic", "kind_of_order_is_decided_in_this_method": false}, "notes_on_the_results": {"notes": ["The remaining notes are on the crystal's structure and ground state.", "The magnetic order is undecided, since the lowest states are too close to rank with confidence.", "The gap depends on the order: in r²SCAN+rVV10 and on the same k-points, another state, with opposed spins and no net moment, has a gap that is 0.08 eV wider."]}, "run_times": {"this_property": ["Our DFT code, r²SCAN+rVV10 single point with Bader charges (20 atoms, 64 k-points, spin-polarised): 65 s on 16 vCPUs (AMD EPYC)."]}}